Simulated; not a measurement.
{"formula": "BaPaZnP3", "space_group": "P2_1/m", "property": "refractive index and optical absorption", "method": {"name": "r²SCAN+rVV10 by independent particles, moved to HSE06's gap, without excitons, local fields, phonons or spin–orbit coupling", "program": "dft", "known_error": "In our tests on 54 crystals with direct gaps over 1.2 eV, it missed the refractive index measured below the gap by 3% on average, while Abbe numbers were about a quarter too high, and absorption near the edge was often only half the measured."}, "notes": ["If p, d or f levels of Pa form a band edge, spin–orbit coupling mixes them, which can brighten a weak or forbidden transition, though not one that parity forbids, and can shrink the spread between polarisations. r²SCAN+rVV10 misplaces the f levels of Pa, so the transitions from or to them are unreliable.", "The onsets share the error of HSE06's gap. In our three tests on gaps that end in an empty f level, HSE06 without spin–orbit coupling lay 0 to 1.1 eV above the measured optical gap.", "The remaining notes are on the crystal's structure and ground state.", "Few compounds of Pa have been made, so a missing competing phase is likelier than usual."], "caution": "The crystal's structure or ground state is in some doubt; see the notes after the results.", "structure": {"cell": {"a": 8.622, "b": 4.094, "c": 9.109, "beta": 105.5}, "sites": [["Ba", "2e", 0.1992, 0.25, 0.242], ["Pa", "2e", 0.6766, 0.25, 0.1583], ["Zn", "2e", 0.0856, 0.25, 0.5975], ["P", "2e", 0.1183, 0.25, 0.8653], ["P", "2e", 0.5398, 0.25, 0.8465], ["P", "2e", 0.793, 0.25, 0.4713]], "relaxed_in": "r²SCAN+rVV10", "starting_structure": "a calculated one from the Alexandria database"}, "values": {"refractive_index_at_long_wavelengths": 3.26, "electronic_permittivity": 10.6, "refractive_index_at_589_nm": 4.17, "refractive_index_at_589_nm_by_polarisation": {"at 26° from c": 3.53, "along b": 4.53, "at 41° from a": 4.41}, "birefringence_at_long_wavelengths": 0.425, "birefringence_at_589_nm": 0.995, "abbe_number": null, "onset_of_direct_absorption_at_1_per_μm_eV": 1.58, "onset_above_band_gap_eV": 0.27, "onset_of_direct_absorption_at_10_per_μm_eV": 1.9, "direct_absorption_at_589_nm_per_μm": 28, "efficiency_of_an_ideal_solar_cell_0.5_μm_thick_by_direct_absorption_percent": 24.9}, "ground_state": {"method": "r²SCAN+rVV10", "program": "dft", "energy_above_hull_meV_per_atom": 29, "magnetic_order": "none"}, "notes_on_the_results": {"notes": ["Every transition is moved up by 0.28 eV, which makes the least direct gap 1.35 eV, as in HSE06. The band gap in HSE06 is 1.30 eV, and without phonons nothing is absorbed between the two.", "The transition across r²SCAN+rVV10's least direct gap, at Γ, is forbidden or nearly so: its Kane energy 2|p|²/m is under 0.01 eV. The first transition at that point whose mean Kane energy is 1 eV or more lies 0.50 eV higher.", "Some polarisation reaches 1 per μm at 1.53 eV, and at 1.81 eV all of them do, a spread of 0.28 eV. The first polarisation lies along c and the last at 10° from a, 63° apart.", "Up to 8 eV, the mean ε₂, smoothed by 0.1 eV, has peaks of 11 at 2.3 eV, 12 at 3.0 eV and 9.3 at 5.4 eV.", "Light of 589 nm lies above the direct gap, so the index there is the real part of a complex one, which we haven't tested and which can change fast with the wavelength. The mean index doesn't rise from 656 nm to 486, where it is 4.59 and 3.40, so it has no Abbe number.", "Sunlight (AM1.5G) offers 35.8 mA/cm² above the band gap of 1.30 eV, of which a film 500 nm thick on a mirror, with no reflection at its front, absorbs 27.1. With only the radiative loss of a perfect absorber with that gap, a film's efficiency would be 24.9%.", "The remaining notes are on the crystal's structure and ground state.", "At its size, the gap in r²SCAN+rVV10 is typically 20 to 40% too narrow, by our tests, and can be under half the real one."]}, "run_times": {"this_property": ["HSE06 single point with band energies (12 atoms, 48 k-points, bands at 6 k-points): 3.4 min on 16 vCPUs (Intel Xeon).", "r²SCAN+rVV10 single point with independent-particle optics (12 atoms, 48 k-points, 141 bands, k·p interpolation between the k-points): 1.8 min on 4 vCPUs (Intel Xeon).", "r²SCAN+rVV10 single point with independent-particle optics (12 atoms, 48 k-points, 1 k-point for the optics, 53 empty bands): 59 s on 4 vCPUs (Intel Xeon).", "Together these used 66 vCPU-minutes."]}}